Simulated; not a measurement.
{"reaction": "GeH3(iBu) → GeH2 + isobutane", "what": "Reductive elimination of H–iBu from isobutylgermane, in the gas", "ligands": {"iBu": "isobutyl"}, "about": "Each species is calculated as one uncharged molecule in vacuum, in its lowest form found, whatever its form in a real solid, liquid or vapour. Molecules are chosen to fill series, and some have never been made.", "series": ["Reductive elimination of H–iBu from MH3(iBu), in the gas", "Reductive elimination of H–X from GeH3X, in the gas"], "method": {"program": "The DFT code, in Gaussian basis sets, with all electrons and scalar relativity (X2C).", "structures": "Shapes, conformers and spins were searched with the learned potential OrbMol-v2. The lowest few of each spin were then relaxed in PBE0-D3(BJ), which also gave the harmonic vibrations. That used x2c-TZVPPall on C and H, and the energies' basis on other atoms.", "energies": "Single points on those structures, each with a search for lower electronic states, in x2c-TZVPPall (quadruple zeta from K on) with added diffuse functions, and with no counterpoise correction. Open shells are unrestricted, and so is a singlet where that lowers it. Each species has the spin that is lowest in ωB97M-V, which is the main method. ωB97M(2) is a double hybrid.", "CCSD(T)": "On restricted Hartree–Fock orbitals, in x2c-TZVPPall, plus MP2's change on going to x2c-QZVPPall with added diffuse functions. Hf to Hg instead have cc-pwCVTZ-PP and cc-pwCVQZ-PP, with core potentials. The valence is correlated, with any shells just under it, and the rest is frozen. It isn't extrapolated to a complete basis.", "thermal_terms": "An ideal gas at 1 bar, of rigid rotors with PBE0-D3(BJ)'s unscaled harmonic vibrations. The entropy of modes under about 100 cm⁻¹ is damped by Grimme's formula. Only one conformer counts, so entropies and free energies of floppy molecules are rough. All the methods share these terms, and the spin–orbit shift.", "charges_and_bond_orders": "Intrinsic charges and spin populations come from the DFT code's own form of intrinsic atomic orbitals, and bond orders are Wiberg–Mayer indices in similar orbitals.", "spin_orbit_coupling": "Only degenerate radicals' first-order lowering is counted, from their PBE0 orbitals, or for a free atom from the DFT code's built-in PBE atom."}, "check_against_measurements": "This reaction counts as unchecked, as the check had too few cases like it. On 16 measured enthalpies of reductive elimination (of H2, CH4, SiH4 or a halogen, mostly from groups 13 and 14), ωB97M-V is off by a mean of 11 kJ/mol (3.7%), and passes the marks that were set beforehand.", "check_of_the_search": "Of 139 random reactions that were searched again, with 2.5 times the effort and other random starts, 0 of 263 species and 2 of 32 saddles came out over 4 kJ/mol lower. The largest fall in a barrier was 41 kJ/mol (13%). The reaction enthalpies moved by a mean of 0.1 kJ/mol (0.04%). That leaves out 1 whose repeat hadn't ended.", "products_less_reactants": {"enthalpy_at_298_K_kJ_per_mol": {"ωB97M-V": 124.3, "PBE0-D3(BJ)": 138.7, "r²SCAN-D4": 143.9, "ωB97M(2)": 135.5, "CCSD(T)": 132.4}, "agreement": "The 5 values agree on its sign. They span 20 kJ/mol, or 16% of ωB97M-V's.", "its_parts_kJ_per_mol": {"ωB97M-V electronic energy": 127.6, "spin–orbit shift": 0.0, "PBE0-D3(BJ) zero-point energy": -6.9, "heating to 298 K": 3.6}, "PBE0-D3(BJ)_entropy_at_298_K_J_per_mol_K": 142, "ωB97M-V_Gibbs_energy_at_1_bar_kJ_per_mol": {"298 K": 82, "500 K": 52, "700 K": 24}, "D3(BJ)_dispersion's_part_of_PBE0's_value_kJ_per_mol": 9.4}, "barrier": {"path": "One step, in the reactant's spin, in which a hydrogen moves from the centre to the ligand, which leaves. No other mechanism was searched, and one may be faster.", "search": "It's the lowest found in 24 tries with the learned potential OrbMol-v2, refined in PBE0-D3(BJ). Only the potential's own saddle, which lies close by, was followed downhill to both sides.", "check_against_measurements": "A check on 9 measured activation energies (of β-hydride elimination from alkyls of B, Al and Ga, and of the decay of SiH4, Si2H6 and GeH4) missed its marks, as only 5 gave a saddle in PBE0. With ωB97M-V added for such saddles, 9 of the same cases give one, and ωB97M-V is off by a mean of 10 kJ/mol (6.3%), and most on Si2H6, whose saddle lies under its products. Its changes between like molecules are 83% off, and too few are clear for a verdict.", "from_the_separate_reactants_to_the_saddle_without_tunnelling": {"enthalpy_at_298_K_kJ_per_mol": {"ωB97M-V": 248.3, "PBE0-D3(BJ)": 235.5, "r²SCAN-D4": 224.1, "ωB97M(2)": 251.1, "CCSD(T)": 238.0}, "agreement": "The 5 values agree on its sign. They span 27 kJ/mol, or 11% of ωB97M-V's.", "its_parts_kJ_per_mol": {"ωB97M-V electronic energy": 254.8, "spin–orbit shift": 0.0, "PBE0-D3(BJ) zero-point energy": -6.5, "heating to 298 K": 0.0}, "PBE0-D3(BJ)_entropy_at_298_K_J_per_mol_K": 1, "ωB97M-V_Gibbs_energy_at_1_bar_kJ_per_mol": {"298 K": 248, "500 K": 248, "700 K": 247}, "D3(BJ)_dispersion's_part_of_PBE0's_value_kJ_per_mol": -0.3}, "saddle_in_PBE0-D3(BJ)": {"imaginary_wavenumber_cm⁻¹": 1144, "breaking": [{"bond": "Ge–H", "length_Å": 1.532, "order": 0.76}, {"bond": "Ge–C", "length_Å": 2.335, "order": 0.78}], "forming": [{"bond": "C–H", "length_Å": 1.671, "order": 0.2}], "moving_hydrogen's_intrinsic_charge_e": 0.07, "centre's_intrinsic_charge_e": 0.11, "atoms_Å": "Ge 0.000 0.000 0.000; H -1.507 0.182 -0.208; H 0.537 0.928 1.095; H 0.298 -1.480 0.255; C 1.612 -0.956 3.067; C 0.716 0.258 3.260; C 0.180 0.315 4.687; C -0.438 0.263 2.278; H 2.424 -0.963 3.796; H 2.055 -0.975 2.070; H 1.038 -1.878 3.193; H 1.323 1.157 3.096; H -0.421 -0.571 4.907; H 0.998 0.353 5.410; H -0.450 1.193 4.842; H -1.054 -0.629 2.373; H -1.065 1.151 2.353"}}, "rates": {"method": "Transition-state theory for this one path, with no tunnelling or recrossing. It's capped where the step or its reverse would outrun the collisions of hard spheres 5 Å across. It's the forward rate alone, in the high-pressure limit, so a small molecule at a reactor's pressure can be far slower, and a surface far faster. The rates aren't checked against measurements, and an error of 10 kJ/mol changes one 8-fold at 300 °C. The methods share their entropies, whose error can be tenfold too, and isn't in the spread.", "200 °C": {"log10_of_the_rate_per_s": {"ωB97M-V": -14.3, "PBE0-D3(BJ)": -12.9, "r²SCAN-D4": -11.7, "ωB97M(2)": -14.6, "CCSD(T)": -13.2}, "spread_across_methods_in_powers_of_ten": 3.0, "in_ωB97M-V": {"set_by": "the saddle", "ΔH_kJ_per_mol": 248, "log10_of_the_prefactor_of_exp(−ΔH/RT)_per_s": 13.0}}, "300 °C": {"log10_of_the_rate_per_s": {"ωB97M-V": -9.5, "PBE0-D3(BJ)": -8.3, "r²SCAN-D4": -7.3, "ωB97M(2)": -9.7, "CCSD(T)": -8.5}, "spread_across_methods_in_powers_of_ten": 2.5, "in_ωB97M-V": {"set_by": "the saddle", "ΔH_kJ_per_mol": 248, "log10_of_the_prefactor_of_exp(−ΔH/RT)_per_s": 13.1}}, "400 °C": {"log10_of_the_rate_per_s": {"ωB97M-V": -6.0, "PBE0-D3(BJ)": -5.0, "r²SCAN-D4": -4.2, "ωB97M(2)": -6.3, "CCSD(T)": -5.2}, "spread_across_methods_in_powers_of_ten": 2.1, "in_ωB97M-V": {"set_by": "the saddle", "ΔH_kJ_per_mol": 247, "log10_of_the_prefactor_of_exp(−ΔH/RT)_per_s": 13.2}}}, "species": [{"species": "GeH3(iBu)", "name": "isobutylgermane", "formula": "C4H12Ge", "spin": "singlet", "starts_relaxed": {"by the learned potential": 24, "by DFT, until clearly higher": 3}, "in_PBE0-D3(BJ)": {"bonds_to_the_centre": [{"ligand": "H", "count": 3, "distances_Å": {"Ge–H": 1.531}, "bond_order": 0.97, "relaxed_force_constant_N_per_m": 265, "ligand's_intrinsic_charge_e": -0.09}, {"ligand": "iBu", "count": 1, "distances_Å": {"Ge–C": 1.955}, "bond_order": 0.94, "relaxed_force_constant_N_per_m": 251, "ligand's_intrinsic_charge_e": -0.2}], "angles_degrees": {"C–Ge–H": [110, 112], "H–Ge–H": [108, 109]}, "centre's_charge_e": {"intrinsic": 0.47, "Bader": 1.41}, "dipole_moment_D": 0.88, "highest_filled_level_eV": -8.2, "orbital_gap_eV": 8.0, "zero_point_energy_kJ_per_mol": 380.7, "entropy_at_298_K_J_per_mol_K": 371, "strongest_harmonic_infrared_bands_[cm⁻¹,km/mol]": [[835, 128], [2134, 252], [2140, 119], [3111, 60], [3119, 65]], "atoms_Å": "Ge 0.000 0.000 0.000; H 0.498 -1.413 0.314; H -1.053 -0.100 -1.106; H 1.177 0.824 -0.534; C -1.904 2.738 0.464; C -0.901 2.346 1.539; C -1.322 2.903 2.892; C -0.714 0.833 1.619; H -2.880 2.288 0.667; H -1.590 2.411 -0.529; H -2.038 3.821 0.429; H 0.066 2.793 1.278; H -2.288 2.487 3.194; H -1.423 3.990 2.860; H -0.596 2.654 3.668; H -0.026 0.582 2.431; H -1.667 0.349 1.856"}}, {"species": "GeH2", "name": "germylene", "formula": "H2Ge", "spin": "singlet", "spins_tried": ["singlet", "triplet"], "starts_relaxed": {"by the learned potential": 18, "by DFT, until clearly higher": 6}, "in_PBE0-D3(BJ)": {"bonds_to_the_centre": [{"ligand": "H", "count": 2, "distances_Å": {"Ge–H": 1.589}, "bond_order": 0.99, "relaxed_force_constant_N_per_m": 214, "ligand's_intrinsic_charge_e": -0.1}], "angles_degrees": {"H–Ge–H": [91]}, "centre's_charge_e": {"intrinsic": 0.2, "Bader": 0.81}, "dipole_moment_D": 0.24, "highest_filled_level_eV": -6.96, "orbital_gap_eV": 3.93, "zero_point_energy_kJ_per_mol": 28.4, "entropy_at_298_K_J_per_mol_K": 220, "strongest_harmonic_infrared_bands_[cm⁻¹,km/mol]": [[932, 56], [1906, 318], [1917, 357]], "atoms_Å": "Ge 0.000 0.000 0.000; H 1.074 0.072 -1.170; H 0.936 -0.985 0.825"}}, {"species": "isobutane", "name": "isobutane", "formula": "C4H10", "smiles": "CC(C)C", "spin": "singlet"}], "run_times": ["search over shapes, conformers and spins, with the learned potential OrbMol-v2, 3 runs (3 to 17 atoms): 16 to 102 s each on 4 vCPUs (AMD EPYC).", "PBE0-D3(BJ) relaxations and vibrations, in the DFT code (17 atoms): 114 s on 8 vCPUs (AMD EPYC).", "single points in four functionals, with PBE0's charges and bond orders, in the DFT code, 2 runs (17 atoms): 52 to 73 s each on 8 vCPUs (AMD EPYC).", "PBE0-D3(BJ) relaxations and vibrations, in the DFT code, 2 runs (3 to 14 atoms): 26 to 44 s each on 4 vCPUs (AMD EPYC).", "single points in four functionals, with PBE0's charges and bond orders, in the DFT code, 2 runs (3 to 14 atoms): 13 to 52 s each on 4 vCPUs (AMD EPYC).", "CCSD(T) in a triple-zeta basis, and MP2 in a quadruple-zeta one, in the DFT code, 3 runs (14 to 17 atoms): 26 to 103 s each on 16 vCPUs (AMD EPYC).", "CCSD(T) in a triple-zeta basis, and MP2 in a quadruple-zeta one, in the DFT code (3 atoms): 5 s on 4 vCPUs (AMD EPYC).", "search for the saddle point, with the learned potential OrbMol-v2 (17 atoms): 275 s on 4 vCPUs (AMD EPYC).", "PBE0-D3(BJ) saddle search and vibrations, in the DFT code (17 atoms): 88 s on 8 vCPUs (AMD EPYC)."]}